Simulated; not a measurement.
{"formula": "Ti", "space_group": "P6_3/mmc", "property": "the elastic constants, and the bulk, shear and Young's moduli", "method": {"name": "small strains, starting from the crystal as relaxed in vdW-DF2", "program": "VASP 6.6.1", "run_in": "vdW-DF2", "as_run": ["VASP strained the relaxed crystal, in vdW-DF2."], "in_general": "The cell is strained slightly along each independent direction, its atoms are relaxed, and the elastic constants are read from the stresses, in the ground state's own method and magnetic order. The moduli are Hill's means for a dense polycrystal at 0 K. They say how a perfect crystal gives at first, and nothing of when it yields or breaks. Our DFT code, VASP or ABINIT gives the forces and stresses, and our own scripts fit the constants to them. Outside our DFT code they also relax the atoms, and they correct VASP's stress for its cutoff."}, "notes": ["VASP strained the relaxed crystal, in vdW-DF2."], "values": {"bulk_modulus_in_GPa": 106, "shear_modulus_in_GPa": 43, "Young's_modulus_in_GPa": 114}, "structure": {"cell": {"a": 2.97, "c": 4.704}, "sites": [["Ti", "2c", "1/3", "2/3", 0.25]], "relaxed_in": "vdW-DF2", "starting_structure": "a measured one from the Crystallography Open Database"}, "notes_on_the_results": {"notes": ["Elastic constants in GPa (atoms relaxed under strains of about 2%, x along a and y in the plane of a and b): C₁₁ = 166, C₁₂ = 76.2, C₁₃ = 74.1, C₃₃ = 174, C₄₄ = 38.5.", "A polycrystal, by Hill's mean: bulk modulus 106 GPa, shear modulus 43.0 GPa, Young's modulus 114 GPa, Poisson's ratio 0.32."]}, "run_times": {"this_calculation": ["The learned potential PET-OMat, finite-difference Hessian to precondition DFT's relaxation, 4 runs (2 atoms): 1 to 11 s each on 4 vCPUs (Intel Xeon), summing to 23 s.", "VASP, vdW-DF2 relaxation in a fixed cell for the elastic constants, 4 runs (2 atoms, 13,122 k-points): from 71 s (1 step) to 13 min (3 steps) on 16 vCPUs (Intel Xeon), summing to 28 min.", "Together these used 7.4 vCPU-hours."]}}